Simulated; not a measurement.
{"formula": "CeIr3", "space_group": "P6_3/mmc", "property": "relaxed structure and formation energy", "method": {"name": "r²SCAN", "program": "dft", "known_error": "On alloys and other crystals with few anions or none in our tests, it missed measured formation enthalpies by 0.05 eV per atom and volumes by 1.5% on average. Its competing phases and elements may have used any of our builds. Put on one zero, their energies agreed within 0.13 meV per atom in nine of ten, but about one magnetic run in fifty ended in another state."}, "notes": ["A learned potential took the relaxation's first steps, and DFT finished it. No distortion of lower symmetry was looked for, except any that an order of spins or orbitals brings, so the crystal may be unstable against one.", "The values with spin–orbit coupling rest on a further run, with no atom moved and the spins started along c. All the others leave it out.", "The hull is built from a list of measured and predicted phases of these elements, in the same method. Most of those were relaxed by a learned potential and then loosely by DFT, which in a few left the potential's cell as it was.", "In our tests the cohesive energies of 22 transition metals missed by 0.4 eV per atom on average, and a compound carries its elements' errors in proportion.", "The states at the Fermi level are averaged over about 0.1 eV.", "A label such as Ce1 counts that element's sites, in the structure's order.", "The formation energy is relative to fcc Ce and fcc Ir.", "r²SCAN leaves the 4f electron of trivalent Ce at the Fermi level, which can make an insulator a metal. A partly filled 4f shell has several states in r²SCAN, and a calculation can end in one that is up to 0.1 eV per atom above the lowest.", "The moment on Ce is the spin alone, without the orbital moment, which opposes the spin and is usually larger."], "caution": "Some of these results are doubtful; see the notes after them.", "values": {"formation_energy_eV_per_atom": -0.659, "energy_above_hull_meV_per_atom": 0, "cohesive_energy_eV_per_atom": 6.99, "band_gap_eV": 0.0, "states_at_fermi_level_per_eV_per_atom": 0.75, "unenhanced_sommerfeld_coefficient_mJ_per_K2_per_mol_of_atoms": 1.77, "density_g_per_cm3": 16.73, "volume_Å3_per_atom": 17.78, "magnetic_order": "ferromagnetic", "kind_of_order_is_decided_in_this_method": false, "net_moment_μB_per_formula_unit": 0.08, "formation_energy_with_spin_orbit_eV_per_atom": -0.668, "band_gap_with_spin_orbit_eV": 0.0, "states_at_fermi_level_with_spin_orbit_per_eV_per_atom": 0.85, "dimensions_of_bonding": 3, "is_polar": false, "nearest_neighbours_Å": {"Ir–Ir": 2.63, "Ce–Ir": 3.03}, "neighbours": {"Ce1": "18 Ir (6 at 3.06 and 12 at 3.42 Å) and 2 Ce at 3.64 Å", "Ce2": "12 Ir (6 at 3.03, 3 at 3.15 and 3 at 3.34 Å) and 4 Ce (3 at 3.41 and 1 at 3.64 Å)", "Ir1": "6 Ir at 2.70 Å and 6 Ce at 3.15 Å [icosahedron]", "Ir2": "9 Ir (6 at 2.66 and 3 at 3.06 Å) and 3 Ce at 3.06 Å", "Ir3": "9 Ir (6 at 2.65 and 3 at 3.06 Å) and 3 Ce at 3.06 Å", "Ir4": "7 Ir at 2.63 to 2.70 Å and 5 Ce (2 at 3.03, 1 at 3.34 and 2 at 3.42 Å) [icosahedron]"}, "lowest_mixture_of_other_formulas": [{"formula": "Ce2Ir7", "space_group": "R-3m", "share_of_atoms": 0.75, "formation_energy_eV_per_atom": -0.576, "structure_is_from": "the Materials Project"}, {"formula": "CeIr2", "space_group": "Fd-3m", "share_of_atoms": 0.25, "formation_energy_eV_per_atom": -0.822, "structure_is_from": "the Materials Project"}], "energy_above_that_mixture_meV_per_atom": -21}, "measured": ["Measured on CeIr3 (R-3m): Sommerfeld coefficient 5.42 mJ/(K² mol of atoms) (from the heat capacity, on a polycrystal).", "Measured on CeIr3 (R-3m): band gap 0 eV (a metal, no gap).", "Measured on CeIr3 (R-3m): volume 17.65 Å³/atom (diffraction)."], "structure": {"cell": {"a": 5.294, "c": 17.586}, "sites": [["Ce", "2c", "1/3", "2/3", 0.25], ["Ce", "4f", "1/3", "2/3", 0.0428], ["Ir", "2a", 0, 0, 0], ["Ir", "2b", 0, 0, 0.25], ["Ir", "2d", "1/3", "2/3", 0.75], ["Ir", "12k", 0.1676, 0.3352, 0.6265]], "relaxed_in": "r²SCAN", "before_relaxation": {"source": "a calculated one from the Materials Project", "space_group": "P6_3/mmc", "cell": {"a": 5.301, "c": 17.611}, "sites": [["Ce", "2c", "1/3", "2/3", 0.25], ["Ce", "4f", "1/3", "2/3", 0.0427], ["Ir", "2a", 0, 0, 0], ["Ir", "2b", 0, 0, 0.25], ["Ir", "2d", "1/3", "2/3", 0.75], ["Ir", "12k", 0.1676, 0.3352, 0.6263]]}}, "notes_on_the_results": {"notes": ["Another state ties with parallel spins, which are shown by convention.", "Another structure of this formula, a measured one (COD 1533608) in space group R-3m, lies 4 meV per atom above the crystal, which counts as a tie, and has nearly the same volume.", "The relaxed crystal is itself among the listed phases, one from the Materials Project, and the Materials Project or the COD lists a sample in its space group.", "The magnetic order is undecided, since the lowest states are too close to rank with confidence. DFT often gives a metal weak moments that the real one lacks, so this one's may not be real."]}, "run_times": {"relaxation_and_ground_state": ["r²SCAN single point (24 atoms, 50 k-points, spin-polarised): 61 s on 4 vCPUs (Intel Xeon).", "r²SCAN single point, 11 runs: from 8 s (24 atoms, 192 k-points, light settings) to 3.8 min (48 atoms, 96 k-points, spin-polarised, light settings) on 16 vCPUs, summing to 14 min.", "r²SCAN relaxation (24 atoms, 147 k-points, spin-polarised, 5 steps): 75 s on 16 vCPUs (Intel Xeon).", "r²SCAN single point with band energies (24 atoms, 400 k-points, bands at 69 k-points, spin-polarised): 62 s on 16 vCPUs (AMD EPYC).", "r²SCAN single point with density of states (24 atoms, 72 k-points, 576-point k-mesh for the density of states, spin-polarised): 26 s on 16 vCPUs (AMD EPYC).", "r²SCAN+SOC single point with density of states (24 atoms, 72 k-points, 576-point k-mesh for the density of states): 5.1 min on 16 vCPUs (Intel Xeon).", "Together these used 5.8 vCPU-hours."]}}